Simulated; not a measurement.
{"formula": "Ba3YRu2O9", "space_group": "P6_3/mmc", "property": "surface energy and band edges", "of": {"face": "(0 0 0 1)", "termination": "half a plane of Y, with 3 O at 1.28 Å beneath it as cut"}, "method": {"name": "r²SCAN on a slab, with HSE06 for the band edges that are marked so", "program": "dft", "known_error": "Magnets with a gap are untested, and on ten faces of other crystals ionisation energies were on average 0.8 eV too low in r²SCAN and 0.4 eV off in HSE06, and up to 1.7 and 1.1 too low."}, "notes": ["The slab was started in the crystal's magnetic order, and no other was tried at the face.", "The band edges are the crystal's own, and leave out the face's states in the gap.", "The moments are sizes, for each element's outermost atoms, however deep those lie. Each is within a sphere whose radius is about 0.4 of its atom's shortest bond, so a change in that bond at the face changes the value by that alone.", "The cut leaves half of one plane on each side, and a face that ends in a whole plane can have very different values.", "The cut breaks 19.8 Ba–O (3.15 Å) and 9.9 Y–O (2.21 Å) bonds per nm², for the two new faces together.", "The slab's atoms weren't shaken in DFT, so any distortion that orders the orbitals at the face may have been missed. In our tests with a U on six faces whose ions have a choice of orbitals, shaking lowered two surface energies, by 12 and 23%.", "The slab is bare and stoichiometric. A learned potential (PET-OMat) chose its cut and starting positions, from which r²SCAN relaxed it, with its middle held. A reconstruction may have been missed.", "The remaining notes are on the crystal's structure and ground state.", "r²SCAN can choose the wrong magnetic order, or give one to a crystal that really has none."], "caution": "The crystal's structure or ground state is in some doubt; see the notes after the results.", "structure": {"cell": {"a": 5.911, "c": 14.463}, "sites": [["Ba", "2b", 0, 0, 0.25], ["Ba", "4f", "1/3", "2/3", 0.0982], ["Y", "2a", 0, 0, 0], ["Ru", "4f", "1/3", "2/3", 0.6617], ["O", "6h", 0.5111, 0.0222, 0.25], ["O", "12k", 0.1757, 0.3514, 0.5886]], "relaxed_in": "r²SCAN", "starting_structure": "a calculated one from the Materials Project", "slab": {"atoms": 120, "thickness_A": 28.9, "surface_cell": {"a": 5.91, "b": 10.24, "gamma": 90.0}}}, "values": {"surface_energy_J_per_m2": 1.46, "ionisation_energy_eV": 2.19, "electron_affinity_eV": 1.5, "ionisation_energy_hse06_eV": 2.69, "electron_affinity_hse06_eV": 1.07, "gap_at_face_eV": 0.51, "filled_surface_states_above_valence_top_eV": 0.19, "tensile_surface_stress_averaged_over_directions_N_per_m": 0.3, "outer_atoms_move_out_from_slab_middle_A": {"Y": -0.15}, "moment_within_spheres_of_topmost_atoms_μB": {"Ru": 1.18}, "their_moment_within_spheres_in_the_crystal_μB": {"Ru": 1.36}}, "ground_state": {"method": "r²SCAN", "program": "dft", "energy_above_hull_meV_per_atom": 0, "magnetic_order": "antiferromagnetic"}, "notes_on_the_results": {"notes": ["The remaining notes are on the crystal's structure and ground state.", "Without a U, the gap in r²SCAN of a compound with moments on an open d shell can be several times too narrow.", "The ground state leaves out spin–orbit coupling, which is strong on Ru, and can change or remove the moments, and with them the order and any gap."]}, "run_times": {"this_property": ["The learned potential PET-OMat, first guess at the structure, which DFT may not use (30 atoms): 9 s on 4 vCPUs (AMD EPYC).", "The learned potential PET-OMat, screening and relaxations of candidate slabs, 5 runs: from 88 s (at most 96 atoms, 1 face) to 13 min (at most 200 atoms, 8 faces) on 16 vCPUs, summing to 21 min.", "r²SCAN single point, 22 runs (spin-polarised): from 16 s (30 atoms, 75 k-points) to 14 min (90 atoms, 40 k-points, cell with vacuum) on 16 vCPUs (AMD EPYC), summing to 97 min.", "r²SCAN single point, 6 runs (150 atoms, 40 k-points, spin-polarised, cell with vacuum): 13 to 31 min each on 32 vCPUs, summing to 2.2 h.", "r²SCAN single point, 2 runs (30 atoms, spin-polarised): 16 s (560 k-points) and 18 s (640 k-points) on one H100 GPU.", "r²SCAN single point, 2 runs (30 atoms, spin-polarised): 3.8 min (90 k-points) and 6.2 min (70 k-points) on 4 vCPUs (Intel Xeon).", "r²SCAN single point, 2 runs (60 atoms, spin-polarised): 50 s (45 k-points) and 74 s (10 k-points, cell with vacuum) on 16 vCPUs (AMD EPYC).", "r²SCAN relaxation in a fixed cell, 10 runs (spin-polarised, cell with vacuum): from 1.7 min (60 atoms, 8 k-points, 6 steps) to 11 min (150 atoms, 8 k-points, 6 steps) on 16 vCPUs (AMD EPYC), summing to 57 min.", "r²SCAN relaxation in a fixed cell, 2 runs (150 atoms, 21 k-points, spin-polarised, cell with vacuum): 13 min (7 steps) and 19 min (9 steps) on 32 vCPUs (AMD EPYC).", "r²SCAN single point with band energies, 4 runs (spin-polarised): from 15 s (30 atoms, 50 k-points, bands at 1 k-point) to 8.1 min (120 atoms, 15 k-points, bands at 18 k-points, cell with vacuum) on 16 vCPUs (AMD EPYC), summing to 21 min.", "r²SCAN single point with band energies (30 atoms, 32 k-points, bands at 1 k-point, spin-polarised): 29 s on 4 vCPUs (AMD EPYC).", "HSE06 single point with band energies (30 atoms, 32 k-points, bands at 2 k-points, spin-polarised): 3.0 min on 16 vCPUs (AMD EPYC).", "HSE06 single point, 3 runs (60 atoms, spin-polarised, cell with vacuum): from 6.5 min (6 k-points) to 11 min (8 k-points) on 16 vCPUs (AMD EPYC), summing to 25 min.", "HSE06 single point, 2 runs (90 atoms, 8 k-points, spin-polarised, cell with vacuum): 30 to 33 min each on 32 vCPUs (Intel Xeon).", "r²SCAN relaxation in a fixed cell (60 atoms, 8 k-points, spin-polarised, cell with vacuum, 9 steps): 2.0 min on 16 vCPUs (AMD EPYC 9R45).", "Together these used 184 vCPU-hours and 34 s of an H100.", "These runs were for 9 cuts of its faces together."]}}